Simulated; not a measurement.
{"formula": "Ra2Ca2Bi2S", "space_group": "I4/mmm", "property": "spin–orbit splittings at the band edges", "method": {"name": "r²SCAN with spin–orbit coupling", "program": "dft", "known_error": "In our tests on 11 semiconductors with no atom heavier than tellurium, r²SCAN's split-off energies were typically 5% under the measured ones (in Carrier and Wei, arXiv:cond-mat/0403409), while its gaps are usually too narrow, and its spin splittings have had only one test against measurement (Sakano et al., arXiv:1205.3005)."}, "notes": ["The bands, and so the gap, were made self-consistent with spin–orbit coupling, with no atom moved.", "The crystal has an inversion, which with time reversal keeps every level twofold, so no band's spins are split.", "Coordinates of k are in the reciprocal axes of the conventional cell.", "The remaining notes are on the crystal's structure and ground state.", "Nearly all the compounds of Ra from which the hull is built are copies of like elements' compounds, so a missing competing phase is likelier than usual.", "The ground state's two gaps alone don't show whether spin–orbit coupling has inverted the bands.", "Without spin–orbit coupling, the gap in r²SCAN+rVV10 of a compound of Pb, Bi or Po can be far wider than the real one, as it is in PbTe and Bi₂Te₃.", "With spin–orbit coupling a gap in r²SCAN+rVV10 is usually too narrow, unless the bands are inverted, so it needn't be nearer the real one than the gap without."], "caution": "Some of these results are doubtful; see the notes after them.", "structure": {"cell": {"a": 5.306, "c": 18.61}, "sites": [["Ra", "4e", 0, 0, 0.1733], ["Ca", "4c", 0, 0.5, 0], ["Bi", "4e", 0, 0, 0.3762], ["S", "2a", 0, 0, 0]], "relaxed_in": "r²SCAN+rVV10", "starting_structure": "a guess, made by putting other elements into another crystal's structure, with its cell estimated from like compounds, by learned potentials and a fit to DFT's volumes"}, "values": {"r²SCAN_gap_without_the_coupling_eV": 0.84, "r²SCAN_gap_with_the_coupling_eV": 0.3, "valence_top_at": "zone-boundary point k = (0, 0, 1)", "conduction_bottom_at": "zone-boundary point k = (0, 0, 1)", "valence_spin_splitting_meV": 0, "valence_spin_splitting_coefficient_α_eV_Å": 0, "conduction_spin_splitting_meV": 0, "conduction_spin_splitting_coefficient_α_eV_Å": 0}, "ground_state": {"method": "r²SCAN+rVV10", "program": "dft", "energy_above_hull_meV_per_atom": 0, "magnetic_order": "none"}, "notes_on_the_results": {"notes": ["In so narrow a gap the coupling may have inverted the bands, which this calculation doesn't check.", "Without the coupling, neither edge is a threefold level that lies clear of the other bands, so no split-off energy is given."]}, "run_times": {"this_property": ["r²SCAN single point, 2 runs (7 atoms): 8 s (36 k-points) and 17 s (147 k-points) on 4 vCPUs (Intel Xeon).", "r²SCAN single point with band energies, 2 runs (7 atoms, 100 k-points): 13 s (bands at 3 k-points) and 19 s (bands at 59 k-points) on 4 vCPUs (Intel Xeon).", "r²SCAN+SOC single point with band energies (7 atoms, 75 k-points, with a search for the band edges over many further k-points): 85 s on 16 vCPUs (Intel Xeon).", "Together these used 26 vCPU-minutes."]}}